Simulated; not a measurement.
{"formula": "CaCuSb2", "space_group": "P4/nmm", "property": "optical response and colour of a metal", "method": {"name": "r²SCAN", "program": "dft", "known_error": "In our tests on 21 metals, its reflectance near 633 nm missed the measured one by 4 percentage points in the median, but by 19 to 28 in copper, TiN and AuAl₂, and in an earlier test by 38 in VN."}, "notes": ["The spectrum is that of independent particles, without local fields or spin–orbit coupling. The free electrons' damping isn't calculated, but taken as 0.1 eV. The transitions between bands are smeared by 0.1 eV, and their lifetimes, which would smooth peaks and dips, are left out.", "A reflectance is a flat surface's at normal incidence, and the colour is that of its mirror reflection in daylight. They and ε are means over polarisations. The film is free-standing and has that mean ε, and the sunlight is AM1.5G. The sphere is far smaller than the wavelength, and a value for a range is a mean over photon energy. The dip is the lowest clear local minimum from 390 to 750 nm, and its place is only rough.", "r²SCAN puts the filled d bands of Cu too high, so any transitions from them begin too low, in a true metal by some tenths of an eV.", "The lowest plasmon is taken as the first energy at which ε₁ rises through zero with an ε₂ under 2, or under 5 if that zero is sharp. The strongest peak of energy loss can lie far higher."], "structure": {"origin_choice": 2, "cell": {"a": 4.352, "c": 10.141}, "sites": [["Ca", "2c", 0.25, 0.25, 0.2455], ["Cu", "2a", 0.75, 0.25, 0], ["Sb", "2b", 0.75, 0.25, 0.5], ["Sb", "2c", 0.25, 0.25, 0.8571]], "relaxed_in": "r²SCAN", "starting_structure": "a calculated one from the Alexandria database"}, "values": {"unscreened_plasma_energy_of_free_electrons_eV": 4.92, "least_unscreened_plasma_energy_over_polarisations_eV": 2.56, "polarisation_of_plasmon_and_onset": "across c", "lowest_plasmon_eV": 2.5, "interband_onset_eV": null, "width_of_clear_window_above_plasmon_eV": 0.0, "reflectance_percent": {"450 nm": 25, "550 nm": 46, "633 nm": 60, "650 nm": 62}, "permittivity_at_633_nm": {"ε1": -4.3, "ε2": 5.8}, "dip_in_reflectance": {"wavelength_nm": 470, "reflectance_percent": 20}, "interband_ε2": {"0.5 eV": 58, "0.75 eV": 41, "1 eV": 19, "1.25 eV": 9.4, "1.5 eV": 5.4, "2 eV": 5.3, "3 eV": 9.7, "5 eV": 6.6}, "plasmonic_quality_−ε1/ε2_at_633_nm": 0.75, "colour_CIELAB": {"L*": 73, "a*": 10, "b*": 26, "C*": 28}, "sunlight_absorbed_by_an_opaque_piece_percent": 38, "daylight_through_a_10_nm_film_percent": 63, "width_of_hyperbolic_range_eV": 0.06, "absorption_of_a_small_sphere_in_water_um2_per_um3": {"400 to 700 nm": 23, "700 to 1350 nm": 6.4}, "mean_interband_ε2_from_800_to_2500_nm": 23}, "ground_state": {"method": "r²SCAN", "program": "dft", "energy_above_hull_meV_per_atom": 44, "magnetic_order": "none"}, "notes_on_the_results": {"notes": ["The free electrons' plasma energy is 4.92 eV (5.7 across c and 2.6 along c). The plasmon is given for light polarised across c, where the crystal conducts best. With the transitions between bands, the lowest plasmon lies at 2.50 eV, where that polarisation's ε₁ rises through zero and ε₂, with the free electrons' part, is 3.4. With such a loss a zero counts only if its width is under a fifth of its energy, and this one's width is 0.44 eV. By axis, the lowest plasmons are: 2.50 eV across c and none under 8 eV (a zero at 0.62 eV is too damped) along c.", "Up to 8 eV, the mean ε₂ of the transitions between bands has a local peak of 16 at 3.3 eV. For light polarised across c, the ε₂ of the transitions between bands is already over 1 at 0.3 eV, the lowest energy that is looked at, so no onset is given. It is over 1 at the plasmon, so no clear window, in which it would stay under 1, opens there.", "At 633 nm, by axis, ε is −8.5 + 4.7i across c and 3.9 + 8.0i along c. Depending on the polarisation, it reflects 75% across c and 32% along c, a contrast of 42 points by the unrounded values.", "Between 0.5 and 5 eV, a small sphere of it in water absorbs with its most prominent peak at 2.28 eV, where its cross-section for each volume is 49 μm² per μm³ and ε is −3.3 + 3.6i for the polarisation that absorbs most. By 5 eV that cross-section has risen further, to 79. The sphere's plasmon needs ε₁ near −3.5 and a small ε₂.", "From 1.72 eV to 1.78 eV the crystal is hyperbolic: ε₁ is negative for one polarisation and positive for another, and in both larger in size than ε₂. The loss matters least at 1.76 eV, where ε is −13 + 5.0i across c and 5.3 + 5.1i along c. Its lower end is set by the positive ε₁, and just beyond it ε is 4.2 + 4.3i along c. Its upper end is set by the positive ε₁, and just beyond it ε is 5.7 + 5.8i along c."]}, "run_times": {"this_property": ["r²SCAN single point with independent-particle optics (8 atoms, 294 k-points, 147-point k-mesh for the optics, 124 bands, k·p interpolation between the k-points): 52 s on 4 vCPUs (AMD EPYC)."]}}